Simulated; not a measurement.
{"formula": "CuPdRh2O6", "space_group": "Cmmm", "property": "magnetocrystalline anisotropy and orbital moments", "method": {"name": "r²SCAN with spin–orbit coupling, by second variation with a local stand-in for r²SCAN's exchange–correlation kernel in the spins' response", "program": "dft", "known_error": "On 20 ferromagnetic metals in our tests, given their measured structures and orders, it had the measured easy direction for 15 and the anisotropy constant within a factor of two for 10, but another order can reverse its sign."}, "notes": ["These values belong to the calculated collinear order, which may well not be the real one, and another order would have others.", "The finest k-mesh has 3,456 points, with 71 empty bands and a smearing of 0.1 eV.", "An element's sites are numbered as they come in the structure.", "The remaining notes are on the crystal's structure and ground state.", "r²SCAN+U can choose the wrong magnetic order, or give one to a crystal that really has none."], "caution": "Some of these results are doubtful; see the notes after them.", "values": {"anisotropy_constant_MJ_per_m3": null}, "structure": {"cell": {"a": 7.219, "b": 9.923, "c": 3.063}, "sites": [["Cu", "2a", 0, 0, 0], ["Pd", "2b", 0.5, 0, 0], ["Rh", "4f", 0.25, 0.25, 0.5], ["O", "4j", 0, 0.1422, 0.5], ["O", "8p", 0.1885, 0.3629, 0]], "relaxed_in": "r²SCAN+U (U = 3 eV on Cu)", "starting_structure": "a calculated one from the Open Quantum Materials Database"}, "ground_state": {"method": "r²SCAN+U", "program": "dft", "energy_above_hull_meV_per_atom": 83, "magnetic_order": "ferromagnetic", "kind_of_order_is_decided_in_this_method": false}, "notes_on_the_results": {"notes": ["None of the figures below is given as a value, since it is an oxide or a halide that comes out as a metal, which is often false and then spoils the anisotropy.", "Spin–orbit coupling is added to the collinear state by second variation. In r²SCAN the spin moments within atomic spheres are Cu 0.64, Pd 0.11, Rh 0.34, O1 0.17, O2 0.15 μB. This calculation leaves out the U, so its moments and gap differ from the ground state's. The net spin moment gives μ₀M = 0.27 T. The magnetic atoms are taken to be those of Cu and Rh.", "The easiest direction comes out as c. Spins along a cost 0.0357 meV per magnetic atom more, and along b, the hardest, 0.1752. The barrier between the first two is K = 0.157 MJ/m³, to within about 0.139 from the k-points and their smearing.", "Orbital moments within atomic spheres, in second variation, with the spins along c and then along a, and positive where parallel to the atom's spin: Cu 0.032 and 0.081; Pd 0.016 and 0.007; Rh 0.064 and 0.052; O2 0.011 and 0.004 μB.", "The remaining notes are on the crystal's structure and ground state.", "The magnetic order is undecided, since the lowest states are too close to rank with confidence.", "The crystal comes out as a metal with its U, which suits insulators: a U favours moments, and an order of charges or orbitals that would open a gap can be missed.", "The ground state leaves out spin–orbit coupling, which is strong on Rh, and can change or remove the moments, and with them the order and any gap."]}, "run_times": {"this_property": ["r²SCAN single point with force-theorem magnetic anisotropy, 2 runs (10 atoms, 432 k-points, spin-polarised): 41 s and 83 s (3,456-point k-mesh for the non-self-consistent bands) on 16 vCPUs (AMD EPYC).", "pymatgen, Ewald sums of magnetic dipoles: 1 s on 4 vCPUs (AMD EPYC).", "Together these used 33 vCPU-minutes."]}}